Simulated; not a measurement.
{"formula": "Mn2SiO4", "space_group": "Pnma", "property": "the elastic constants, and the bulk, shear and Young's moduli", "method": {"name": "small strains, starting from the crystal as relaxed in optB88-vdW", "program": "VASP 6.6.1", "run_in": "optB88-vdW", "as_run": ["VASP strained the relaxed crystal, in optB88-vdW."], "in_general": "The cell is strained slightly along each independent direction, its atoms are relaxed, and the elastic constants are read from the stresses, in the ground state's own method and magnetic order. The moduli are Hill's means for a dense polycrystal at 0 K. They say how a perfect crystal gives at first, and nothing of when it yields or breaks. Our DFT code, VASP or ABINIT gives the forces and stresses, and our own scripts fit the constants to them. Outside our DFT code they also relax the atoms, and they correct VASP's stress for its cutoff."}, "notes": ["VASP strained the relaxed crystal, in optB88-vdW."], "values": {"bulk_modulus_in_GPa": 122, "shear_modulus_in_GPa": 43, "Young's_modulus_in_GPa": 116}, "structure": {"cell": {"a": 10.54, "b": 6.268, "c": 4.919}, "sites": [["Mn", "4a", 0, 0, 0], ["Mn", "4c", 0.2167, 0.25, 0.4821], ["Si", "4c", 0.4025, 0.25, 0.9269], ["O", "4c", 0.0481, 0.25, 0.7118], ["O", "4c", 0.4057, 0.25, 0.2588], ["O", "8d", 0.1649, 0.5392, 0.2847]], "relaxed_in": "optB88-vdW", "starting_structure": "a measured one from the Crystallography Open Database"}, "notes_on_the_results": {"notes": ["Elastic constants in GPa (atoms relaxed under strains of about 1%, x along a and y in the plane of a and b): C₁₁ = 151, C₁₂ = 88.6, C₁₃ = 81.6, C₂₂ = 202, C₂₃ = 94.0, C₃₃ = 237, C₄₄ = 40.8, C₅₅ = 45.1, C₆₆ = 30.0.", "A polycrystal, by Hill's mean: bulk modulus 122 GPa, shear modulus 43.4 GPa, Young's modulus 116 GPa, Poisson's ratio 0.34."]}, "run_times": {"this_calculation": ["The learned potential PET-OMat, finite-difference Hessian to precondition DFT's relaxation, 7 runs (28 atoms): 10 to 13 s each on 4 vCPUs (Intel Xeon), summing to 82 s.", "VASP, optB88-vdW relaxation in a fixed cell for the elastic constants, 7 runs (28 atoms, 60 k-points, spin-polarised): from 8.2 min (2 steps) to 35 min (7 steps) on 32 vCPUs, summing to 2.2 h.", "Together these used 71 vCPU-hours."]}}